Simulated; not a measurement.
{"formula": "K2LiV5O14·5H2O", "space_group": "P-1", "property": "spin–orbit splittings at the band edges", "method": {"name": "r²SCAN with spin–orbit coupling", "program": "dft", "known_error": "In our tests on 11 semiconductors with no atom heavier than tellurium, r²SCAN's split-off energies were typically 5% under the measured ones (in Carrier and Wei, arXiv:cond-mat/0403409), while its gaps are usually too narrow, and its spin splittings have had only one test against measurement (Sakano et al., arXiv:1205.3005)."}, "notes": ["The bands, and so the gap, were made self-consistent with spin–orbit coupling, with no atom moved.", "The crystal has an inversion, which with time reversal keeps every level twofold, so no band's spins are split.", "Coordinates of k are in the reciprocal axes of the conventional cell.", "The remaining notes are on the crystal's structure and ground state.", "In a chromate or an alkali metal's vanadate, the gap in r²SCAN can be too wide, as four were by 15 to 23% in our tests."], "values": {"r²SCAN_gap_without_the_coupling_eV": 2.61, "r²SCAN_gap_with_the_coupling_eV": 2.6, "valence_top_at": "Γ", "conduction_bottom_at": "zone-boundary point k = (0.5, 0.5, 0.5)", "valence_spin_splitting_meV": 0, "valence_spin_splitting_coefficient_α_eV_Å": 0, "conduction_spin_splitting_meV": 0, "conduction_spin_splitting_coefficient_α_eV_Å": 0}, "structure": {"cell": {"a": 8.427, "b": 10.04, "c": 10.807, "alpha": 69.11, "beta": 87.24, "gamma": 67.45}, "sites": [["K", "2i", 0.1762, 0.2135, 0.4823], ["K", "2i", 0.2545, 0.8185, 0.9253], ["Li", "2i", 0.0603, 0.3399, 0.1283], ["V", "2i", 0.1681, 0.7922, 0.2733], ["V", "2i", 0.31, 0.4971, 0.5187], ["V", "2i", 0.3767, 0.7929, 0.5014], ["V", "2i", 0.4682, 0.1989, 0.7704], ["V", "2i", 0.4717, 0.5054, 0.2494], ["O", "2i", 0.0248, 0.1072, 0.7971], ["O", "2i", 0.0235, 0.4809, 0.2437], ["O", "2i", 0.0461, 0.7973, 0.7265], ["O", "2i", 0.0794, 0.1958, 0.0269], ["O", "2i", 0.1227, 0.6261, 0.4268], ["O", "2i", 0.1715, 0.8738, 0.4029], ["O", "2i", 0.1831, 0.485, 0.9879], ["O", "2i", 0.2478, 0.6371, 0.1999], ["O", "2i", 0.2639, 0.3616, 0.6477], ["O", "2i", 0.299, 0.8882, 0.1721], ["O", "2i", 0.3107, 0.1977, 0.2435], ["O", "2i", 0.3185, 0.6183, 0.6219], ["O", "2i", 0.3431, 0.8949, 0.5927], ["O", "2i", 0.3863, 0.0902, 0.8713], ["O", "2i", 0.3942, 0.376, 0.4138], ["O", "2i", 0.4316, 0.6244, 0.3942], ["O", "2i", 0.4419, 0.3544, 0.8393], ["O", "2i", 0.4842, 0.8783, 0.3657], ["O", "2i", 0.5006, 0.6016, 0.8387], ["H", "2i", 0.0033, 0.0929, 0.3273], ["H", "2i", 0.0786, 0.4596, 0.7239], ["H", "2i", 0.1036, 0.2147, 0.9355], ["H", "2i", 0.1005, 0.5351, 0.2336], ["H", "2i", 0.1405, 0.7461, 0.6824], ["H", "2i", 0.1686, 0.094, 0.0753], ["H", "2i", 0.2634, 0.4868, 0.0478], ["H", "2i", 0.2593, 0.4309, 0.9351], ["H", "2i", 0.3795, 0.0865, 0.2799], ["H", "2i", 0.3932, 0.2456, 0.2328]], "relaxed_in": "r²SCAN", "starting_structure": "a calculated one from the Materials Project"}, "ground_state": {"method": "r²SCAN", "program": "dft", "energy_above_hull_meV_per_atom": 6, "magnetic_order": "none"}, "notes_on_the_results": {"notes": ["Without the coupling, neither edge is a threefold level that lies clear of the other bands, so no split-off energy is given."]}, "run_times": {"this_property": ["r²SCAN+SOC single point with band energies (74 atoms, 18 k-points, with a search for the band edges over many further k-points): 54 s on 16 vCPUs (AMD EPYC)."]}}